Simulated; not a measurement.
{"property": "capture of carriers at a defect's level", "host": "α-Al₂O₃", "formula": "Al2O3", "space_group": "R-3c", "defect": "Hf on a site of Al next to Hf on a site of Al", "symbol": "Hf_Al–Hf_Al", "level": "(+1/0)", "series": ["Capture at the levels of Hf_Al–Hf_Al in α-Al₂O₃", "Capture at the (+1/0) level of Hf_Al in α-Al₂O₃, alone and with a neighbouring defect"], "method": "Every value is calculated by DFT, and not measured, in our plane-wave PAW DFT code. Each is under its method's name: the screened hybrid HSE06; DD-r²SCAN, which is r²SCAN with a share of 1/ε∞ = 0.322 of unscreened exact exchange; the middle-range hybrid HISS; or plain r²SCAN, whose gap is too narrow. The cell has 190 sites, on r²SCAN's lattice, with one mean-value k-point and smooth cutoffs centred on 510 eV (HSE06 and HISS) and 540 eV (DD-r²SCAN and r²SCAN). Each charge's start came from a search of many sites, shapes and spins in r²SCAN and HSE06, on an earlier build. HSE06 relaxed those starts. To find two states that a downhill path joins, one charge's structure is then given the other charge and relaxed. Each method relaxed both states at those spins, and followed each along the line through the minima, with closed shells kept unpolarised. Lower electronic states were searched for at both minima's structures, and not at the other points. The points take a looser SCF tolerance than the default, which moved a test's energy by under 0.2 meV. Where the carrier leaves its orbital on the defect, the difference of the two curves is extended as a straight line. Levels have Kumagai and Oba's correction (Phys. Rev. B 89, 195205), and count from that method's own band edges. The ions beyond the cell are added, as a second vibration that a point charge displaces, to the relaxation energies, Huang–Rhys factors, light, barriers and cross-sections. Cross-sections follow Alkauskas, Yan and Van de Walle (Phys. Rev. B 90, 075202), on each method's anharmonic curves. All take HSE06's electron–phonon coupling with the bands within 26 meV of the edge, uncorrected for the cell's charge, and a point charge's Sommerfeld factor at HSE06's harmonic mean mass. That analysis is by our own code. There is no spin–orbit coupling, dispersion term, vibrational entropy or narrowing of the gap by vibrations.", "lab_check": {"result": "This kind missed most of the marks that were set before it was compared with measurements. Only its levels passed. The figures are HSE06's, mostly for Si, Ge and GaN, and no gate oxide or silicon nitride was checked.", "levels": "Passed in HSE06 and DD-r²SCAN, and missed in the other two. 55 of 57 were found, and missed by 0.13 eV on average (10% of the gap), and by up to 0.67. DD-r²SCAN's missed by 0.13, HISS's by 0.18 and r²SCAN's by 0.28. Differences within a host missed by 0.14 eV, which is 90% of their mean size, though those over 0.2 eV had the right sign in 93% of pairs. The only three in oxides (Ga₂O₃ and ZnO) were all about 0.4 eV too shallow (34 to 71% of their depth). HSE06's gaps of GaN and AlN are 8% too narrow, and the other hybrids' 5 to 16% too wide. Oxides' gaps may be further off.", "relaxation_energies": "Missed. 20 were too large by 0.17 eV on average (53% of the measured mean), as an offset and not a factor, and the other hybrids' were larger still. In GaN about 0.07 eV of that comes from how the measured ones are defined. Changes within a host were good to 28%, and those over 0.1 eV had the right sign in 96% of pairs. Ten phonon energies were 37% too low, largely as they leave out the ions beyond the cell.", "light": "Missed. All 16 energies were too low, by 0.45 eV on average (17%; DD-r²SCAN's missed by 12% and HISS's by 11%) and by up to 1.3 in ZnO, though changes over 0.2 eV within a host all had the right sign. Ten widths in GaN were within 11% on average, but their order was unreliable.", "cross_sections": "Missed badly. 30 of 44 got a value. The 16 that release under three times their relaxation energy were off by a median factor of 10, and by up to 10⁵. The other 14 were off by a median factor of about 6,000, and by up to 10¹⁰ or more, nearly all too low, as were all 7 at attractive centres.", "barriers": "Missed. The cross-sections' own had a value for only 11, which missed by 0.02 eV on average, or as much as their size. Of the 16 classical barriers on the curves, 8 were under 0.1 eV, and the rest were 0.12 to 2.3 eV. So a high barrier or a small cross-section here doesn't show that the real capture is slow."}, "known_error": "A random sample, of 69 levels of 25 defects, was repeated in HSE06 in a cell about twice as large, at one k-point. In gaps over 2 eV the levels moved by 0.3% of the gap on average, the relaxation energies by 1.5% of their mean and the barriers by 5% of theirs. In narrower gaps those were 1.3%, 7% and 27%, the last mostly in a few cases. Cross-sections typically moved under twofold, but at worst by over 10⁵ (in Ge). By the later, fuller set of those repeats, about one in nine distances between the minima, and one in seven Huang–Rhys factors, moved by 10% or more. Searching 26 crossings in all coordinates changed their barriers by about 20% of their mean, and lowered 5 by over 0.1 eV. In a small cell, VASP's HSE06 repeated 172 sums of the two relaxation energies to 0.3% of their mean in the wider gaps, and to 0.5% in the narrower. In one more it ended in another electronic state, and was 55% higher. A barrier that rests on an extended curve is rough. Searching 61 defects again, with three times the random moves, found a lower state at 7 of their 183 stable charges (4%).", "definitions": "Q is the mass-weighted distance along the straight line from the higher charge's minimum (x = 0) to the lower's (x = 1). A charge's relaxation energy is its energy at the other's structure above its own minimum. Its phonon energy is from the cell's curvature along Q about that minimum, and its Huang–Rhys factor counts the phonons in its relaxation. A barrier on the curves is the least classical energy at which the two states meet, with the carrier at its band's edge. Tunnelling or a crossing off the line can make a real activation energy far lower, and a repulsive centre's field adds to it. Marcus's is (released − λ)²/4λ, for the mean relaxation energy λ, where the two are within twofold. A capture is inverted if it releases more than the final charge's relaxation energy. Light's energies are vertical ones, between the level and that band's edge. They're given where they lie in the gap and both charges keep the carrier on the defect, and don't show that it glows. A width is at half height, for a Gaussian. It takes one vibration along the line for all those in the cell, and so is narrower than they would give wherever soft and stiff ones both take part. A cross-section is for direct capture by many phonons alone, into one final structure, and is the coefficient over √(3kT/m), with the density-of-states mass. It leaves out capture through excited or hydrogen-like states, other vibrations, Auger capture and light, so a real one can be far larger. The carrier is taken to be in its band, though many oxides trap holes by themselves. A host's atom between the sites, with an empty site beside it, has sometimes just swung aside by about 1 Å, with its bonds whole. A small v is a vacancy.", "notes_with_values_in_HSE06_unless_they_name_another_method": ["Some of these results are doubtful; see the notes after them."], "band_gap_eV": {"HSE06": 8.11, "DD-r²SCAN": 10.15, "HISS": 9.45, "r²SCAN": 7.15}, "level_above_valence_band_eV": {"HSE06": 6.03, "DD-r²SCAN": 7.09, "HISS": 6.74, "r²SCAN": 5.18}, "distance_between_the_minima_u½Å": {"HSE06": 2.22, "DD-r²SCAN": 2.24, "HISS": 2.22, "r²SCAN": 2.24}, "longest_move_of_an_atom_Å": {"HSE06": 0.1, "DD-r²SCAN": 0.11, "HISS": 0.1, "r²SCAN": 0.11}, "part_of_each_relaxation_energy_from_ions_beyond_the_cell_eV": 0.39, "states": [{"charge": 1, "net_spin_μB": 1, "structure_in_HSE06": "One Hf lies on a 6-fold site of Al, with 6 O at 1.98 to 2.13 Å. One Hf lies on a 6-fold site of Al, with 6 O at 1.98 to 2.13 Å. Those two atoms are 2.79 Å apart.", "relaxation_energy_eV": {"HSE06": 1.22, "DD-r²SCAN": 1.3, "HISS": 1.29, "r²SCAN": 1.2}, "phonon_energy_meV": {"HSE06": 37, "DD-r²SCAN": 38, "HISS": 38, "r²SCAN": 36}, "Huang_Rhys_factor": {"HSE06": 26.0, "DD-r²SCAN": 27.0, "HISS": 27.0, "r²SCAN": 26.0}}, {"charge": 0, "net_spin_μB": 2, "structure_in_HSE06": "One Hf lies on a 6-fold site of Al, with 6 O at 2.05 to 2.17 Å and 1 Hf at 2.62 Å. One Hf lies on a 6-fold site of Al, with 6 O at 2.05 to 2.17 Å and 1 Hf at 2.62 Å. Those two atoms are 2.62 Å apart.", "relaxation_energy_eV": {"HSE06": 1.17, "DD-r²SCAN": 1.25, "HISS": 1.23, "r²SCAN": 1.15}, "phonon_energy_meV": {"HSE06": 37, "DD-r²SCAN": 39, "HISS": 39, "r²SCAN": 37}, "Huang_Rhys_factor": {"HSE06": 24.0, "DD-r²SCAN": 26.0, "HISS": 25.0, "r²SCAN": 24.0}}], "electron_capture": {"reaction": "Hf_Al–Hf_Al(+1) + e⁻ → Hf_Al–Hf_Al(0)", "centre": "attractive", "energy_released_eV": {"HSE06": 2.09, "DD-r²SCAN": 3.06, "HISS": 2.7, "r²SCAN": 1.97}, "Marcus's_barrier_eV": {"HSE06": 0.17, "DD-r²SCAN": 0.62, "HISS": 0.42, "r²SCAN": 0.13}, "emitted_light_eV": {"HSE06": 0.92, "DD-r²SCAN": 1.81, "HISS": 1.47, "r²SCAN": 0.82}, "its_width_at_0_K_eV": {"HSE06": 0.62, "DD-r²SCAN": 0.63, "HISS": 0.63, "r²SCAN": 0.61}, "absorbed_light_that_frees_the_carrier_eV": {"HSE06": 3.31, "DD-r²SCAN": 4.36, "HISS": 3.99, "r²SCAN": 3.17}, "doubts_on_the_cross_section": "The coupling along the line is very weak, as it is where symmetry forbids it, so other vibrations, or a band just past the edge, may carry the capture. With the coupling at Hf_Al–Hf_Al(+1) instead, HSE06 gives 2.7e-21 cm². An attractive centre often captures much faster through its hydrogen-like states.", "direct_multiphonon_cross_section_at_300_K_cm²": {"HSE06": 3.8e-20, "DD-r²SCAN": 4.6e-24, "HISS": 2.3e-22, "r²SCAN": 8.1e-20}, "its_range_among_the_hybrids_in_decades": 3.9, "in_HSE06": {"coupling_eV_per_u½Å": 0.0002, "coupling_taken_at": "Hf_Al–Hf_Al(0)", "Sommerfeld_factor_at_300_K": 10.0, "coefficient_at_300_K_cm³_per_s": 7.2e-13, "cross_section_cm²": {"150 K": 4.3e-20, "450 K": 4.7e-20}, "its_activation_energy_near_300_K_eV": 0.01}}, "hole_capture": {"reaction": "Hf_Al–Hf_Al(0) + h⁺ → Hf_Al–Hf_Al(+1)", "centre": "neutral", "energy_released_eV": {"HSE06": 6.03, "DD-r²SCAN": 7.09, "HISS": 6.74, "r²SCAN": 5.18}, "barrier_rests_on_an_extended_curve_in": "DD-r²SCAN", "barrier_on_the_curves_eV": {"HSE06": "over 2.5", "DD-r²SCAN": "over 2.5", "HISS": "over 2.5", "r²SCAN": "over 2.5"}, "Marcus's_barrier_eV": {"HSE06": "over 2.5", "DD-r²SCAN": "over 2.5", "HISS": "over 2.5", "r²SCAN": "over 2.5"}, "emitted_light_eV": {"HSE06": 4.81, "DD-r²SCAN": 5.79, "HISS": 5.45, "r²SCAN": 3.98}, "its_width_at_0_K_eV": {"HSE06": 0.64, "DD-r²SCAN": 0.66, "HISS": 0.66, "r²SCAN": 0.64}, "absorbed_light_that_frees_the_carrier_eV": {"HSE06": 7.19, "DD-r²SCAN": 8.34, "HISS": 7.97, "r²SCAN": 6.33}, "doubts_on_the_cross_section": "In HSE06 the capture releases over three times its relaxation energy, where one vibration gives far too little, and other routes usually take over.", "direct_multiphonon_cross_section_at_300_K_cm²": {"HSE06": "under 1e-24", "DD-r²SCAN": "under 1e-24", "HISS": "under 1e-24", "r²SCAN": "under 1e-24"}, "in_HSE06": {"coupling_eV_per_u½Å": 0.0049, "coupling_taken_at": "Hf_Al–Hf_Al(+1)", "Sommerfeld_factor_at_300_K": 1.0}}, "agreement_between_methods": {"the_level_lies": {"in the gap's upper half": "HSE06, DD-r²SCAN, HISS and r²SCAN"}, "the_lower_barrier_on_the_curves_is": {"the electron's": "HSE06, DD-r²SCAN, HISS and r²SCAN"}, "the_electron's_capture_is": {"inverted": "HSE06, DD-r²SCAN, HISS and r²SCAN"}, "the_hole's_capture_is": {"inverted": "HSE06, DD-r²SCAN, HISS and r²SCAN"}, "range_of_λ_among_the_hybrids_as_percent_of_its_mean": 7}, "atoms_in_HSE06": {"orbital_that_takes_the_carrier": "By Löwdin's projections at x = 0.5 and one k-point, which can make like atoms differ, it has 39% on Hf2 (mostly d) and 39% on Hf1 (mostly d), and 0% on the half of the atoms that is furthest from the defect.", "bonds_and_near_distances_that_change_most_Å_from_+1_to_0": ["Hf1–Hf2 2.80 → 2.62", "O1–Hf1 1.980 → 2.049", "O2–Hf2 1.980 → 2.049", "O3–Hf2 2.024 → 2.082", "O4–Hf1 2.024 → 2.082", "O8–Al1 1.902 → 1.860", "O7–Al2 1.902 → 1.860"], "columns": "atom | place at x = 0, in Å from the defect's middle | move to x = 1, in Å | moments at x = 0 and 1, in μB | Bader charges likewise", "nearest_atoms": ["Hf1 | 0.04 -1.36 0.30 | -0.04 0.08 -0.06 | 0.36 0.72 | 2.46 2.16", "Hf2 | -0.04 1.36 -0.30 | 0.04 -0.08 0.06 | 0.36 0.72 | 2.46 2.16", "O1 | 1.84 -1.46 1.12 | 0.00 -0.01 -0.01 | 0.00 0.03 | -1.60 -1.64", "O2 | -1.84 1.46 -1.12 | 0.00 0.01 0.01 | 0.00 0.03 | -1.60 -1.65", "O3 | 1.02 2.87 -1.14 | 0.01 -0.02 -0.01 | 0.02 0.03 | -1.62 -1.65", "O4 | -1.02 -2.87 1.13 | -0.01 0.02 0.01 | 0.02 0.03 | -1.62 -1.65", "O5 | 0.85 -0.21 -1.29 | 0.02 -0.01 -0.08 | 0.05 0.07 | -1.57 -1.59", "O6 | -0.85 0.21 1.29 | -0.02 0.01 0.08 | 0.05 0.07 | -1.58 -1.59", "O7 | -1.51 -1.40 -1.13 | -0.05 -0.06 -0.06 | 0.01 0.04 | -1.64 -1.65", "O8 | 1.51 1.40 1.14 | 0.05 0.06 0.06 | 0.01 0.04 | -1.64 -1.65", "O9 | -0.80 2.72 1.16 | 0.00 0.00 0.02 | 0.01 0.02 | -1.65 -1.66", "O10 | 0.80 -2.72 -1.16 | 0.00 0.00 -0.02 | 0.01 0.02 | -1.65 -1.66", "Al1 | 2.45 2.79 0.24 | -0.01 0.00 0.00 | 0.00 0.01 | 2.59 2.59", "Al2 | -2.45 -2.79 -0.24 | 0.01 -0.01 0.00 | 0.00 0.01 | 2.59 2.59"]}, "curves_in_HSE06": {"columns": "x | Q in u½Å | the cell's energy in eV above its own minimum, of Hf_Al–Hf_Al(+1) | of Hf_Al–Hf_Al(0). Brackets mark a point that the curve leaves out, as one charge's electrons are changing their state there or before it, and a dash one that wasn't obtained.", "points": ["-1.87 | -4.14 | 2.593 | –", "-1.36 | -3.01 | 1.393 | (3.581)", "-0.88 | -1.95 | 0.593 | 2.556", "-0.42 | -0.92 | 0.136 | 1.508", "0.00 | 0.00 | 0.000 | 0.773", "0.25 | 0.56 | 0.050 | 0.442", "0.50 | 1.11 | 0.203 | 0.200", "0.75 | 1.67 | 0.460 | 0.051", "1.00 | 2.22 | 0.824 | 0.000", "1.42 | 3.15 | 1.677 | 0.147", "1.84 | 4.09 | 2.859 | 0.608", "2.27 | 5.03 | 4.374 | 1.407", "2.71 | 6.01 | 6.293 | 2.607"]}, "host_crystal": {"primitive_cell_Å": ["-4.7596 0.0000 0.0000", "2.3798 -4.1219 0.0000", "-2.3798 1.3740 4.3321"], "supercell_matrix": [[-2, -3, -1], [0, 2, -1], [3, 0, -1]], "nearest_image_Å": 12.7, "means_over_directions_in_r²SCAN": {"optical_permittivity": 3.1, "static_permittivity": 10.1, "mean_longitudinal_optical_phonon_meV": 108}, "masses_of_one_band_and_valley_in_HSE06": {"electron": {"density_of_states": 0.38, "harmonic_mean": 0.38}, "hole": {"density_of_states": 2.1, "harmonic_mean": 0.9}}}, "notes_on_the_results": {"notes_with_values_in_HSE06_unless_they_name_another_method": ["This Hf_Al–Hf_Al(+1) lies 0.05 eV above the lowest that was found at that charge. The level between the two charges' lowest states is at 6.08 eV from the valence band's edge.", "In the search for starts Hf_Al–Hf_Al(0) had another spin within 0.1 eV, so its spin is undecided.", "In r²SCAN the search's lowest Hf_Al–Hf_Al(0) had a net spin of 0 μB, but that method's values here are at HSE06's spin."]}, "run_times": ["HSE06 relaxation and search for lower electronic states in our DFT code, 3 runs (190 atoms): 28 to 42 s each on one H100.", "HSE06 in our DFT code: both charges' relaxations, the points of both curves, and the searches for lower electronic states (190 atoms): 238 s on one H100.", "HSE06 relaxation of the perfect supercell, and band edges in the primitive cell, in our DFT code (190 atoms): 22 s on one H200.", "HSE06 electron–phonon couplings with the band edges in our DFT code (190 atoms): 135 s on one H100.", "DD-r²SCAN in our DFT code: both charges' relaxations, the points of both curves, and the searches for lower electronic states (190 atoms): 309 s on one H100.", "DD-r²SCAN relaxation of the perfect supercell, and band edges in the primitive cell, in our DFT code (190 atoms): 14 s on one H200.", "HISS in our DFT code: both charges' relaxations, the points of both curves, and the searches for lower electronic states (190 atoms): 256 s on one H100.", "HISS relaxation of the perfect supercell, and band edges in the primitive cell, in our DFT code (190 atoms): 28 s on one H200.", "r²SCAN in our DFT code: both charges' relaxations, the points of both curves, and the searches for lower electronic states (190 atoms): 1,132 s on 32 vCPUs (Intel Xeon 6975P-C).", "r²SCAN relaxation of the perfect supercell, and band edges in the primitive cell, in our DFT code (190 atoms): 12 s on 32 vCPUs (AMD EPYC)."]}